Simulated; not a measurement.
{"formula": "CrV5O12", "space_group": "C2", "property": "refractive index and optical absorption", "method": {"name": "r²SCAN+U by independent particles, moved to HSE06's gap, without excitons, local fields, phonons or spin–orbit coupling", "program": "dft", "known_error": "We have no test on magnets, and in our tests on 54 other crystals with direct gaps over 1.2 eV, it missed the refractive index measured below the gap by 3% on average."}, "notes": ["HSE06 can hold up moments and open a false gap in a compound that is really a metal, as many with one d electron or a mixed valence are.", "The onsets share the error of HSE06's gap. In our tests on 44 magnetic insulators of 3d metals, HSE06 missed the measured gap, mostly an edge of absorption, by 0.7 eV on average, and was usually too wide.", "Coordinates of k are in the reciprocal axes of the conventional cell.", "The remaining notes are on the crystal's structure and ground state.", "In our tests on oxides, the gap in r²SCAN with a U missed measured ones by 0.5 eV on average, and was about as often too wide as too narrow.", "r²SCAN+U can choose the wrong magnetic order, or give one to a crystal that really has none."], "caution": "Some of these results are doubtful; see the notes after them.", "structure": {"cell": {"a": 10.219, "b": 8.973, "c": 5.443, "beta": 110.25}, "sites": [["Cr", "2a", 0, 0.0005, 0], ["V", "2b", 0, 0.1624, 0.5], ["V", "4c", 0.208, 0.679, 0.0279], ["V", "4c", 0.2185, 0.4689, 0.5635], ["O", "4c", 0.098, 0.0096, 0.3818], ["O", "4c", 0.113, 0.1573, 0.8954], ["O", "4c", 0.1307, 0.3087, 0.4647], ["O", "4c", 0.1368, 0.6076, 0.721], ["O", "4c", 0.1585, 0.5757, 0.2379], ["O", "4c", 0.1641, 0.8668, 0.0492]], "relaxed_in": "r²SCAN+U (U = 1 eV on Cr and 1 eV on V)", "starting_structure": "a calculated one from the Alexandria database"}, "values": {"refractive_index_at_long_wavelengths": 2.33, "electronic_permittivity": 5.41, "refractive_index_at_589_nm": 2.71, "refractive_index_at_589_nm_by_polarisation": {"nearly perpendicular to the ab plane": 2.42, "at 6° from a": 2.77, "along b": 2.91}, "birefringence_at_long_wavelengths": 0.222, "birefringence_at_589_nm": 0.489, "abbe_number": null, "onset_of_direct_absorption_at_1_per_μm_eV": 2.23, "onset_above_band_gap_eV": 0.11, "onset_of_direct_absorption_at_10_per_μm_eV": 2.48, "direct_absorption_at_589_nm_per_μm": 0, "efficiency_of_an_ideal_solar_cell_0.5_μm_thick_by_direct_absorption_percent": 17.8}, "ground_state": {"method": "r²SCAN+U", "program": "dft", "energy_above_hull_meV_per_atom": 59, "magnetic_order": "ferromagnetic"}, "notes_on_the_results": {"notes": ["Every transition is moved up by 1.12 eV, which makes the least direct gap 2.11 eV, as in HSE06. That is also its band gap.", "The transition across r²SCAN+U's least direct gap, at the zone-boundary point k = (1, 0, −0.5), is weak: its Kane energy 2|p|²/m is 0.03 eV, as a mean over polarisations. No transition at that point up to 3.0 eV higher has a mean Kane energy of 1 eV.", "Some polarisation reaches 1 per μm at 2.15 eV, and at 2.31 eV all of them do, a spread of 0.17 eV. The first polarisation lies along b and the last perpendicular to the ab plane, 90° apart.", "Up to 9 eV, the mean ε₂, smoothed by 0.1 eV, has peaks of 6.0 at 2.7 eV and 5.4 at 6.4 eV.", "The mean index rises by 0.7273 from 656 to 486 nm, for an Abbe number of 2.4, which doesn't count, since the crystal absorbs at or near those wavelengths.", "Sunlight (AM1.5G) offers 12.2 mA/cm² above the band gap of 2.11 eV, of which a film 500 nm thick on a mirror, with no reflection at its front, absorbs 10.7. With only the radiative loss of a perfect absorber with that gap, a film's efficiency would be 17.8%. That is as uncertain as the absorption near the edge.", "The shift exceeds the gap that it corrects, so the strength of the absorption near the edge is uncertain. Where that absorption is strong, the index is uncertain too, even at long wavelengths. In a magnet one shift for all transitions is crude, and those within an ion's own shell, which colour many such crystals, are missing."]}, "run_times": {"this_property": ["HSE06 single point with band energies (18 atoms, 36 k-points, bands at 7 k-points, spin-polarised): 71 s on 16 vCPUs (AMD EPYC).", "r²SCAN+U single point with independent-particle optics (18 atoms, 196 k-points, 161 bands, k·p interpolation between the k-points, spin-polarised): 2.4 min on 16 vCPUs (AMD EPYC).", "r²SCAN+U single point with independent-particle optics (18 atoms, 196 k-points, 1 k-point for the optics, 54 empty bands, spin-polarised): 84 s on 16 vCPUs (AMD EPYC).", "Together these used 79 vCPU-minutes."]}}